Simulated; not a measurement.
{"title": "H₂O breaking the Ge–Ge dimer bond of (*Ge)₂(*GeH)Ge(SH), on Ge(100)-(2×1), with one SH and one H on each dimer, and every SH on the same side of the row, at site 2", "sort": "cleavage of a dimer bond", "process": "chemical etching, by neutral molecules or atoms in a vacuum, with no ions, light or solvent", "equation": "(*Ge)₂(*GeH)Ge(SH) + H₂O(g) → (*Ge)₂Ge(OH)(SH) + *GeH₂", "notation": "A star marks an atom that is bound to the rest of the solid, a dot a dangling bond, and (g) one molecule or atom in the gas.", "surface": "Ge(100)-(2×1), with one SH and one H on each dimer, and every SH on the same side of the row.", "molecules": ["H₂O, water"], "series": [{"series": "A molecule breaks one of a surface atom's bonds (the proton's relay: none; the surface: Ge(100)-(2×1), with one SH and one H on each dimer, and every SH on the same side of the row; the site: 2; the bond: to *GeH (a dimer bond); the atom's end groups: (SH); the atom's bonds to the solid: 3)", "what_changes": "the etchant", "here": "H₂O"}, {"series": "A molecule breaks one of a surface atom's bonds (the etchant: H₂O; the surface: Ge(100)-(2×1), with one SH and one H on each dimer, and every SH on the same side of the row; the site: 2; the bond: to *GeH (a dimer bond); the atom's end groups: (SH); the atom's bonds to the solid: 3)", "what_changes": "the proton's relay", "here": "none"}, {"series": "A molecule breaks one of a surface atom's bonds (the etchant: H₂O; the proton's relay: none; the surface: Ge(100)-(2×1), with one SH and one H on each dimer, and every SH on the same side of the row; the site: 2; the atom's end groups: (SH); the atom's bonds to the solid: 3; the kind of bond: one to the solid)", "what_changes": "the bond", "here": "to *GeH (a dimer bond)"}, {"series": "A molecule breaks one of a surface atom's bonds (the etchant: H₂O; the proton's relay: none; the atom's end groups: (SH); the atom's bonds to the solid: 3; the kind of bond: one to the solid)", "what_changes": "the surface and its site, and where an atom has unlike bonds the one that breaks", "here": "Ge(100)-(2×1), with one SH and one H on each dimer, and every SH on the same side of the row; site 2; (*Ge)₂(*GeH)Ge(SH); bond to *GeH (a dimer bond)"}], "method": {"slab": "The slab was cut from the bulk crystal, with 7 atomic layers and an H-capped back. The lowest 2 layers and their H are held. The best arrangements from annealing with the learned potential PET-MAD-S were at most 0.01 eV lower in DFT. For this record DFT relaxed all but the 32 held atoms of the slab's 84 (Ge₅₆H₂₄S₄), in a periodic cell of 11.31 by 11.31 Å at 90° (1.28 nm²) that is 27.5 Å high.", "dft": "Plane-wave PAW DFT, with a cutoff of 540 eV (around which the plane waves fade out), a 2×2 mesh of k-points shifted from Γ by 0.5 and 0.5 of a step, Gaussian smearing of 0.01 eV and a dipole correction. Each gas is one molecule in a box, at the same cutoff. Structures were converged on r²SCAN+rVV10's own forces, to 0.03 eV/Å unless a doubt says otherwise, by our optimiser, in which a learned potential only chooses the next point. Each energy is then a single point with a search for lower electronic states, magnetic ones included. The values in HSE06-D3(BJ), rev-vdW-DF2, RPBE and ωB97M-V are such single points on r²SCAN+rVV10's structures, and not those methods' own minima or saddles. RPBE has no dispersion term, so can put a state that dispersion binds, as it does a large adsorbed molecule, far too high.", "search": "Paths were searched with the potential PET-MAD (PET-MAD-S 1.6, learned from r²SCAN without spin), with D3(BJ) added. From 1 choice of reacting atoms it relaxed 112 poses with the bonds half made, tried to climb from 16 of them to saddles, and drove the bonds from 10 other starts, and found 23 paths, repeats included. 4 of the lowest paths were then tried in DFT. The record gives one that runs downhill from the gas if there is one, and otherwise the lowest, preferring those without side reactions. Each saddle has a negative curvature in DFT, and was followed down on both sides. A lower path, or another reaction altogether, may exist. Any barrier between the gas and the path's start wasn't searched for in DFT. Beside those counts, a second search from 40 new starts, with another learned potential, offered DFT one further path. The lowest product was also sought by a second search, from new starts. DFT also relaxed an adsorbed form that an earlier search had met on this surface, for this step or another. That gave the adsorbed complex.", "zero_point_terms": "They are harmonic, from the vibrations of 12 atoms at and around the reacting bonds, with all the others held.", "warnings": "The optimiser's points go through the program's interface for dynamics, which can warn of a trajectory's energy whenever the search jumps to an unrelated structure. A real change of electronic state at a given structure shows against its single point, and is then listed as a doubt."}, "known_errors": ["Where 17 saddles from the same search were set against experiments, mostly for small molecules on silicon and metals, r²SCAN+rVV10's energy from the gas was off by 0.38 eV on average (70% of their mean size), and too low in 16. Against seven measured activation energies of eliminations from silanes, halodisilanes and germanes in the gas, r²SCAN+rVV10 with zero-point terms was off by 0.18 eV on average (8%), and missed our mark on the changes between like reactions (0.28 eV off, or about 100% of their mean size). On those molecules ωB97M-V (7%) and CCSD(T) (5%) met our marks. The highest step of one atom's removal didn't predict the measured activation energies of eight whole etches of Si and SiO₂, and missed our mark. Three of those, all by halogens or their atoms, had a stage for which no path to a stable product was found, and the other five were off by 0.8 eV on average (about 80%).", "In a random 44 steps with a whole barrier, a harder search from another seed moved that by a mean 0.04 eV (3%), and lowered no highest saddle by over 0.05 eV, but in two it found only a barrier 0.3 or 0.5 eV (5 or 48%) higher. Of eight with a partial or stray path, it lowered one by 1.05 eV (75% of those barriers' mean). Of 11 with no barrier, it gave a saddle in one. ", "Energies are electronic ones, extrapolated to no smearing, with no zero-point, thermal or entropy terms and no spin–orbit coupling. They hold for this slab and coverage, and the slab's size wasn't varied for this case."], "reacting_bonds": {"mechanism_searched": "The reacting Ge atom gains OH, and the Ge atom from which it parts gains H.", "site_and_mechanism": "directly", "bonds_to_form": ["Ge49–O85", "Ge52–H86"], "bonds_to_break": ["O85–H86", "Ge49–Ge52"]}, "outcome": "Two saddles were found on the path.", "values": [{"quantity": "barrier", "definition": "The energy of saddle 1 less that of the adsorbed complex. It's the path's largest rise from a minimum to a later saddle. The path itself starts 0.06 eV above the latter, and no barrier between those two was calculated.", "eV": {"r²SCAN+rVV10": 1.36, "HSE06-D3(BJ)": 1.37, "rev-vdW-DF2": 1.18, "RPBE": 1.4, "ωB97M-V": 1.46}, "agreement": "The slab's 4 methods with dispersion span 0.28 eV, or 21% of r²SCAN+rVV10's value.", "zero_point_term_to_add_eV": {"r²SCAN+rVV10": -0.03}}, {"quantity": "saddle's energy from the gas", "definition": "The energy of saddle 1 less that of the reactants apart. It's negative where the saddle lies below the gas's level.", "eV": {"r²SCAN+rVV10": 0.89, "HSE06-D3(BJ)": 0.95, "rev-vdW-DF2": 0.79, "RPBE": 1.41, "ωB97M-V": 1.02}, "agreement": "The slab's 4 methods with dispersion agree on the sign, and span 0.23 eV, or 26% of r²SCAN+rVV10's value. RPBE, without dispersion, has the same sign as r²SCAN+rVV10.", "zero_point_term_to_add_eV": {"r²SCAN+rVV10": 0.05}}, {"quantity": "reverse barrier", "definition": "The energy of saddle 1 less that of the path's end. It's the largest such rise on the way back from the path's end.", "eV": {"r²SCAN+rVV10": 0.94, "HSE06-D3(BJ)": 0.89, "rev-vdW-DF2": 0.7, "RPBE": 0.74, "ωB97M-V": 1.18}, "agreement": "The slab's 4 methods with dispersion span 0.48 eV, or 51% of r²SCAN+rVV10's value.", "zero_point_term_to_add_eV": {"r²SCAN+rVV10": 0.05}}, {"quantity": "adsorption energy", "definition": "The energy of the adsorbed complex less that of the reactants apart. It's negative where the gas binds, before it reacts. Only places near the reacting sites were searched.", "eV": {"r²SCAN+rVV10": -0.47, "HSE06-D3(BJ)": -0.42, "rev-vdW-DF2": -0.4, "RPBE": 0.02, "ωB97M-V": -0.43}, "agreement": "The slab's 4 methods with dispersion agree on the sign, and span 0.07 eV, or 15% of r²SCAN+rVV10's value.", "zero_point_term_to_add_eV": {"r²SCAN+rVV10": 0.08}}, {"quantity": "reaction energy"}], "rate_constants": {"about": "log₁₀ of rates in s⁻¹ over one saddle at one site, by harmonic transition-state theory. Each takes its method's energies, and r²SCAN+rVV10's quantum vibrations of the atoms that the zero-point terms cover, with those under 50 cm⁻¹ raised to that. The spread is that of the methods with dispersion. It isn't the whole error, since tunnelling, other paths, anharmonic motion and the other atoms' entropy are left out. None is given where a barrier is too low for the theory, or from a molecule that the method binds by under 3kT. They haven't been checked against measurements, and aren't rates of growth or etching.", "tables": [{"of": "From the gas over saddle 1. It's for a free site and an ideal gas at 1 Torr, and holds while adsorbed molecules mostly desorb again. None is given where they would mostly fill the site.", "rates": [{"celsius": 25, "log10_per_second": {"r²SCAN+rVV10": -13.5, "HSE06-D3(BJ)": -14.6, "rev-vdW-DF2": -11.8, "RPBE": -22.4, "ωB97M-V": -15.8}, "spread_in_decades": 4.0}, {"celsius": 250, "log10_per_second": {"r²SCAN+rVV10": -6.9, "HSE06-D3(BJ)": -7.5, "rev-vdW-DF2": -5.9, "RPBE": -12.0, "ωB97M-V": -8.2}, "spread_in_decades": 2.3}, {"celsius": 600, "log10_per_second": {"r²SCAN+rVV10": -3.3, "HSE06-D3(BJ)": -3.7, "rev-vdW-DF2": -2.7, "RPBE": -6.3, "ωB97M-V": -4.1}, "spread_in_decades": 1.4}]}, {"of": "From the adsorbed complex over saddle 1. The molecule can desorb instead, so this doesn't rank gases by how readily they react.", "rates": [{"celsius": 25, "log10_per_second": {"r²SCAN+rVV10": -10.2, "HSE06-D3(BJ)": -10.5, "rev-vdW-DF2": -7.2, "RPBE": null, "ωB97M-V": -11.9}, "spread_in_decades": 4.7}, {"celsius": 250, "log10_per_second": {"r²SCAN+rVV10": -0.7, "HSE06-D3(BJ)": -0.8, "rev-vdW-DF2": 1.0, "RPBE": null, "ωB97M-V": -1.6}, "spread_in_decades": 2.6}, {"celsius": 600, "log10_per_second": {"r²SCAN+rVV10": 4.4, "HSE06-D3(BJ)": 4.3, "rev-vdW-DF2": 5.4, "RPBE": null, "ωB97M-V": 3.8}, "spread_in_decades": 1.6}]}, {"of": "Backwards from the path's end over saddle 1.", "rates": [{"celsius": 25, "log10_per_second": {"r²SCAN+rVV10": -4.8, "HSE06-D3(BJ)": -3.8, "rev-vdW-DF2": -0.6, "RPBE": -1.4, "ωB97M-V": -8.7}, "spread_in_decades": 8.1}, {"celsius": 250, "log10_per_second": {"r²SCAN+rVV10": 2.5, "HSE06-D3(BJ)": 3.0, "rev-vdW-DF2": 4.8, "RPBE": 4.4, "ωB97M-V": 0.2}, "spread_in_decades": 4.6}, {"celsius": 600, "log10_per_second": {"r²SCAN+rVV10": 6.3, "HSE06-D3(BJ)": 6.6, "rev-vdW-DF2": 7.7, "RPBE": 7.4, "ωB97M-V": 5.0}, "spread_in_decades": 2.7}]}]}, "notes": ["A separate search over sites and conformers found no product of this equation alone that lies more than 0.05 eV below this path's."], "states": {"about": "All of these are r²SCAN+rVV10's, unless a key names another method. An atom's number is its place in the cell, and a bonded neighbour is any atom within about 1.3 times the sum of the covalent radii, which at a saddle can be a mere contact. Energies count from the surface before the step, with any arriving gas far away. An imaginary wavenumber is from DFT's curvature along a direction that the optimiser's model gave, so its size is a lower limit. Stiff vibrations are the harmonic ones above 1300 cm⁻¹, of the atoms around the reacting bonds alone. Bader's charges are left out where their basins were doubtful, and on a slab with covalent bonds between like atoms, where their signs can mislead. Löwdin's are on another scale, and are too positive by the electrons that their orbitals miss, as their mean shows. A slab's gap and edges are those of the whole thin slab at its k-points, surface states and underside included, so they aren't the material's own. Those points omit Γ, so they can overstate even the slab's gap, and serve only to compare states. Where a molecule has no bound empty level, its LUMO is a state of its box. The dipole is the whole cell's, and is positive where its positive end is on top.", "in_order": [{"state": "the surface before the step", "is": "a minimum", "lengths_Å": {"Ge49–Ge52": 2.5}, "stiff_vibrations_per_cm": [2068, 2658], "bonded_neighbours_Å": {"Ge49": "S73 2.26, Ge42 2.45, Ge41 2.46, Ge52 2.50", "Ge52": "H78 1.54, Ge44 2.44, Ge45 2.44, Ge49 2.50"}, "loewdin_charges_e": {"Ge49": 0.19, "Ge52": 0.1, "mean of all atoms": 0.03}, "gap_eV": {"r²SCAN+rVV10": 1.38, "HSE06-D3(BJ)": 1.78}, "band_edges_from_the_vacuum_eV": {"r²SCAN+rVV10": {"highest_filled": -5.39, "lowest_empty": -4.02}, "HSE06-D3(BJ)": {"highest_filled": -5.61, "lowest_empty": -3.83}}, "dipole_e_Å": -0.36}, {"state": "the arriving gas", "is": "a molecule of H₂O", "lengths_Å": {"O85–H86": 0.96}, "stiff_vibrations_per_cm": [1642, 3811, 3913], "bonded_neighbours_Å": {"O85": "H86 0.96, H87 0.96", "H86": "O85 0.96"}, "loewdin_charges_e": {"O85": -0.73, "H86": 0.43, "mean of all atoms": 0.04}, "homo_lumo_gap_eV": {"r²SCAN+rVV10": 7.22, "HSE06-D3(BJ)": 7.97}}, {"state": "the adsorbed complex", "is": "a minimum off the path, the lowest that was found with the gas whole, which may lie at another site", "energy_eV": -0.47, "lengths_Å": {"O85–H86": 0.96, "H87–S75": 2.29, "O85–H74": 2.0}, "stiff_vibrations_per_cm": [1626, 2069, 2512, 3502, 3821], "bonded_neighbours_Å": {"H74": "S73 1.36", "S75": "H76 1.35, Ge50 2.27", "O85": "H86 0.96, H87 0.98", "H86": "O85 0.96", "H87": "O85 0.98"}, "loewdin_charges_e": {"H74": 0.17, "S75": -0.22, "O85": -0.7, "H86": 0.41, "H87": 0.38, "mean of all atoms": 0.03}, "gap_eV": {"r²SCAN+rVV10": 1.38, "HSE06-D3(BJ)": 1.78}, "dipole_e_Å": -0.25}, {"state": "the path's start", "is": "a minimum", "energy_eV": -0.41, "lengths_Å": {"Ge49–O85": 3.67, "Ge52–H86": 3.95, "O85–H86": 0.96, "Ge49–Ge52": 2.51}}, {"state": "saddle 1", "is": "a saddle", "energy_eV": 0.89, "lengths_Å": {"Ge49–O85": 2.11, "Ge52–H86": 2.27, "O85–H86": 0.99, "Ge49–Ge52": 3.33}, "angles_deg": {"H86–O85–Ge49": 99, "Ge52–Ge49–O85": 66, "O85–H86–Ge52": 147, "Ge49–Ge52–H86": 48}, "imaginary_wavenumber_per_cm": 110, "stiff_vibrations_per_cm": [1529, 1921, 2646, 3122, 3199], "bonded_neighbours_Å": {"Ge49": "O85 2.11, S73 2.24, Ge42 2.45, Ge41 2.49", "Ge52": "H78 1.56, Ge44 2.44, Ge45 2.45", "O85": "H87 0.99, H86 0.99, Ge49 2.11", "H86": "O85 0.99"}, "loewdin_charges_e": {"Ge49": 0.44, "Ge52": -0.19, "O85": -0.59, "H86": 0.37, "mean of all atoms": 0.03}, "gap_eV": {"r²SCAN+rVV10": 1.26, "HSE06-D3(BJ)": 1.67}, "dipole_e_Å": -0.17}, {"state": "intermediate 1", "is": "a minimum", "energy_eV": 0.72, "lengths_Å": {"Ge49–O85": 1.98, "Ge52–H86": 2.0, "O85–H86": 1.06, "Ge49–Ge52": 3.99}}, {"state": "saddle 2", "is": "a saddle", "energy_eV": 0.73, "lengths_Å": {"Ge49–O85": 1.93, "Ge52–H86": 1.84, "O85–H86": 1.17, "Ge49–Ge52": 3.97}, "angles_deg": {"H86–O85–Ge49": 114, "Ge52–Ge49–O85": 47, "O85–H86–Ge52": 166, "Ge49–Ge52–H86": 34}, "imaginary_wavenumber_per_cm": 441, "stiff_vibrations_per_cm": [1373, 2000, 2645, 3564], "bonded_neighbours_Å": {"Ge49": "O85 1.93, S73 2.22, Ge42 2.44, Ge41 2.46", "Ge52": "H78 1.55, H86 1.84, Ge44 2.45, Ge45 2.45", "O85": "H87 0.98, H86 1.17, Ge49 1.93", "H86": "O85 1.17, Ge52 1.84"}, "loewdin_charges_e": {"Ge49": 0.53, "Ge52": -0.11, "O85": -0.61, "H86": 0.24, "mean of all atoms": 0.03}, "gap_eV": {"r²SCAN+rVV10": 1.47, "HSE06-D3(BJ)": 1.87}, "dipole_e_Å": -0.19}, {"state": "the path's end", "is": "a minimum", "energy_eV": -0.06, "lengths_Å": {"Ge49–O85": 1.81, "Ge52–H86": 1.53, "O85–H86": 2.55, "Ge49–Ge52": 4.33}, "stiff_vibrations_per_cm": [2006, 2114, 2647, 3789], "bonded_neighbours_Å": {"Ge49": "O85 1.81, S73 2.24, Ge41 2.43, Ge42 2.44", "Ge52": "H86 1.53, H78 1.55, Ge44 2.43, Ge45 2.43", "O85": "H87 0.96, Ge49 1.81", "H86": "Ge52 1.53"}, "loewdin_charges_e": {"Ge49": 0.62, "Ge52": 0.22, "O85": -0.73, "H86": -0.02, "mean of all atoms": 0.03}, "gap_eV": {"r²SCAN+rVV10": 1.49, "HSE06-D3(BJ)": 1.9}, "dipole_e_Å": -0.28}]}, "structures": {"about": "Positions in Å of the reacting groups and the atoms that hold them, with the vacuum along +z. The minima and saddles are r²SCAN+rVV10's. The slab is periodic in its plane, so two bonded atoms may be printed a cell apart.", "the path's start": "Ge41 4.32 4.17 13.98; Ge42 7.14 6.99 14.01; Ge44 6.99 1.49 14.02; Ge45 9.82 4.32 14.05; Ge49 6.17 5.11 15.27; Ge52 7.96 3.34 15.30; S73 5.41 5.63 17.31; H78 8.29 2.94 16.74; O85 8.65 5.52 17.95; H86 9.34 5.16 18.52; H87 8.75 6.48 18.00", "saddle 1": "Ge41 4.31 4.11 14.00; Ge42 7.18 7.05 13.93; Ge44 7.05 1.49 14.05; Ge45 9.79 4.23 14.05; Ge49 5.82 5.57 15.34; Ge52 8.11 3.16 15.46; S73 4.17 6.66 16.41; H78 9.00 2.27 16.39; O85 6.84 5.47 17.18; H86 7.49 4.75 16.96; H87 7.34 6.31 17.35", "saddle 2": "Ge41 4.29 4.14 14.00; Ge42 7.16 7.07 13.92; Ge44 7.08 1.48 14.04; Ge45 9.81 4.22 14.03; Ge49 5.67 5.70 15.30; Ge52 8.44 2.86 15.54; S73 4.25 6.82 16.58; H78 9.49 1.83 16.01; O85 6.67 4.94 16.77; H86 7.41 4.09 16.46; H87 7.16 5.65 17.22", "the path's end": "Ge41 4.24 4.18 13.96; Ge42 7.13 7.06 13.97; Ge44 7.02 1.45 14.05; Ge45 9.86 4.30 14.04; Ge49 5.71 5.58 15.29; Ge52 8.78 2.53 15.32; S73 4.54 6.66 16.86; H78 9.88 1.44 15.24; O85 6.73 4.38 16.17; H86 8.57 2.74 16.82; H87 7.02 4.73 17.02"}, "run_times": ["search for the step's paths with the learned potential PET-MAD and D3(BJ) (87 atoms): 1,924 s on 16 vCPUs (AMD EPYC).", "starts for a second search with the learned potential PET-MAD and D3(BJ) (87 atoms): 210 s on 8 vCPUs (AMD EPYC).", "searches for saddles and their ends with a learned potential, and not DFT (87 atoms): 97 s on one shared H100.", "single points on a second search's paths with the learned potential PET-MAD and D3(BJ) (87 atoms): 46 s on 4 vCPUs (AMD EPYC).", "r²SCAN+rVV10 relaxation, with the learned potential PET-MAD choosing the steps, 11 runs (84 to 87 atoms): 75 to 336 s each on 16 vCPUs (AMD EPYC, AMD EPYC 9755, Intel Xeon).", "r²SCAN+rVV10 single point, with a search for lower electronic states, 16 runs (84 to 87 atoms): 102 to 260 s each on 16 vCPUs (AMD EPYC, AMD EPYC 9755, Intel Xeon, Intel Xeon 6975P-C).", "r²SCAN+rVV10 relaxation of a molecule in the DFT code, with the learned potential PET-MAD choosing the steps (3 atoms): 9 s on 8 vCPUs (AMD EPYC).", "r²SCAN+rVV10 single point of a molecule in the DFT code, with a search for lower electronic states (3 atoms): 13 s on 8 vCPUs (AMD EPYC).", "r²SCAN+rVV10 search for saddles and their ends in the DFT code, with the learned potential PET-MAD choosing the steps (87 atoms): 1,261 s on 16 vCPUs (AMD EPYC).", "search for the lowest product with the learned potential PET-MAD and D3(BJ) (87 atoms): 195 s on 16 vCPUs (Intel Xeon).", "first guesses at the step's saddles with the learned potential PET-MAD and D3(BJ) (87 atoms): 267 s on 16 vCPUs (AMD EPYC).", "relaxations with a learned potential, and not DFT (87 atoms): 51 s on one shared H100.", "checks of the proposed structures with the learned potential PET-MAD and D3(BJ) (87 atoms): 15 s on 8 vCPUs (AMD EPYC).", "rev-vdW-DF2 single point of a molecule in the DFT code, with a search for lower electronic states (3 atoms): 9 s on 8 vCPUs (AMD EPYC).", "RPBE single point of a molecule in the DFT code, with a search for lower electronic states (3 atoms): 6 s on 8 vCPUs (AMD EPYC).", "HSE06-D3(BJ) single point of a molecule in the DFT code, with a search for lower electronic states (3 atoms): 11 s on 8 vCPUs (AMD EPYC).", "ωB97M-V single point of a molecule in the DFT code, with a search for lower electronic states (3 atoms): 30 s on 8 vCPUs (AMD EPYC).", "rev-vdW-DF2 single point, with a search for lower electronic states (84 atoms): 112 s on 16 vCPUs (Intel Xeon).", "RPBE single point, with a search for lower electronic states (84 atoms): 169 s on 16 vCPUs (Intel Xeon).", "HSE06-D3(BJ) single point, with a search for lower electronic states (84 atoms): 24 s on one H100.", "ωB97M-V single point, with a search for lower electronic states (84 atoms): 60 s on one H100.", "rev-vdW-DF2 single points on 4 structures in the DFT code, with a search for lower electronic states (87 atoms): 792 s on 16 vCPUs (AMD EPYC 9755).", "RPBE single points on 4 structures in the DFT code, with a search for lower electronic states (87 atoms): 725 s on 16 vCPUs (AMD EPYC 9755).", "HSE06-D3(BJ) single points on 4 structures in the DFT code, with a search for lower electronic states (87 atoms): 95 s on one H100.", "ωB97M-V single points on 4 structures in the DFT code, with a search for lower electronic states (87 atoms): 255 s on one H100.", "r²SCAN+rVV10 force constants by finite differences in the DFT code, 5 runs (84 to 87 atoms): 998 to 2,456 s each on 16 vCPUs (AMD EPYC, AMD EPYC 9755, Intel Xeon).", "r²SCAN+rVV10 force constants by finite differences in the DFT code (3 atoms): 32 s on 8 vCPUs (AMD EPYC)."]}